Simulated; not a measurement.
{"material": "amorphous SiO₂/largely crystalline HfO₂ with an oxide layer of 50% La and 50% Lu", "family": "dipole layers between amorphous silica and largely crystalline hafnia", "design": {"dopant": "La", "codopant": "Lu", "share": 50}, "added_cations_1e14_per_cm2": {"La": 3.63, "Lu": 3.63}, "method": "Learned potentials made this structure. NEP89 quenched the two films, and PET-MAD relaxed them, and then, with every mass set to 25 u, melted the middle of the stack at 5000 K, held it at 3200 K for 4.5 ps, cooled it to 1400 K in 9 ps and then to 100 K, and relaxed it. r²SCAN at 500 eV (PAW, Γ point, dipole correction) then relaxed it for up to 12 steps, towards 0.12 eV/Å. Atoms tagged 0 stayed where the potentials put them, and those tagged 2 moved as one body. The undoped stacks' and crystalline oxides' values were calculated beforehand in the DFT code, with the same PAW files. A threshold shift is the vacuum step of a blank, which is the same stack with a layer of HfO₂, less this stack's.", "check_against_measurements": "This method missed its check: for six elements, differences between mean shifts were 0.32 V off, where 0.25 was allowed and predicting no change gives 0.44. That supports a large change's direction, and not its size. The other quantities are unchecked. No measured shift was compared for Lu.", "limits": "There is no silicon channel, gate metal or fixed charge, and the layer was put at the interface by hand. The potentials have no explicit long-range electrostatics. PET-MAD's energies favour large dipoles more than r²SCAN's do, so it probably exaggerates differences between layers. The slab's free faces can set its gap. The melt's height is fixed by an assumed volume for each oxide, which the added thickness mostly repeats.", "note": "This is one small glass. Its step scatters from glass to glass by 0.6 to 1.2 V, depending on the layer, so only the mean of many is a prediction. A state's shares are as the DFT code divides it among the atoms, and another division would give other shares.", "zero_of_the_shifts": "The blank only adds HfO₂ to HfO₂, which should shift nothing, yet its vacuum step lies 0.26 ± 0.05 V from that of the stack with no layer, for an unknown cause. So the zero of these shifts is unsure by about that much, and those from the blank were mostly more negative than the measured ones.", "threshold_shift_of_all_cells_V": {"mean": -0.413, "standard_error": 0.068, "cells": 128, "mean_from_the_stack_with_no_layer": -0.148}, "r2SCAN": {"vacuum_step_hafnia_less_silica_eV": -1.835, "slab_gap_eV": 3.637, "highest_filled_state_shares": {"O": 0.93, "Si": 0.07, "Hf": 0.0, "La": 0.0, "Lu": 0.0}, "lowest_empty_state_shares": {"O": 0.36, "Si": 0.01, "Hf": 0.22, "La": 0.37, "Lu": 0.03}, "threshold_shift_V": -0.109, "largest_force_left_eV_per_angstrom": 0.114, "dopants": {"La": {"effective_coordination_number": 6.03, "oxygen_bond_angstrom": 2.502, "share_of_its_oxygens_on_Si": 0.75, "share_of_its_oxygens_on_Hf": 0.46}, "Lu": {"effective_coordination_number": 5.54, "oxygen_bond_angstrom": 2.217, "share_of_its_oxygens_on_Si": 0.55, "share_of_its_oxygens_on_Hf": 0.5}}, "Si_O_Si_bridges": 37, "oxygens_on_one_Si": 21, "O_O_bonds": 0}, "structure_from_the_learned_potentials": {"cell_angstrom": [10.5, 10.5, 29.0], "elements": "O O O O O Si Si O Si Si Si Si O O O O O O Si O O O Si O Si Si O Si Si O O O O O O Si O O O O Si O O O O Si Si Si O O O Si Si Si O O O O O O O Si O O O Si O O Si Si O O Hf Hf O Hf Hf O Hf O O O O O Hf O O O O Hf O O Hf Hf Hf Hf Hf O Hf O O Hf Hf O O O O O O O O Hf O O Hf O Hf O O O O O Hf O O Hf O O O O O Hf O O O O Hf O Hf O O O Hf O La O O O O O O O O La O Lu O O Lu La Lu La Lu O", "tags": "11100010101011010011110001001100010111001110101101010011110111000111000021212112221112111112212111112221211122222222222121111112212221112112122211111111111111111111", "positions_angstrom": [[0.13, 8.471, 8.269], [1.511, 7.526, 10.121], [7.694, 9.94, 12.342], [3.056, 2.138, 5.138], [9.836, 2.84, 7.431], [6.588, 8.017, 8.388], [9.201, 6.092, 12.345], [6.633, 6.939, 7.184], [2.72, 8.216, 9.176], [5.746, 5.693, 6.696], [7.417, 0.878, 15.612], [9.728, 3.36, 5.877], [5.669, 2.958, 9.708], [7.707, 1.57, 10.736], [7.892, 8.933, 8.233], [1.7, 10.155, 11.274], [4.562, 0.267, 6.306], [6.863, 2.815, 7.371], [5.093, 7.465, 10.97], [9.985, 1.005, 11.984], [7.035, 2.213, 14.788], [6.29, 7.394, 9.866], [1.737, 2.535, 5.972], [1.404, 1.349, 7.048], [3.181, 6.99, 6.551], [0.843, 6.014, 9.891], [0.522, 5.616, 8.38], [4.098, 9.515, 7.172], [8.541, 0.376, 11.443], [2.867, 9.363, 13.756], [2.936, 9.624, 8.324], [5.341, 8.984, 8.061], [10.031, 4.957, 6.002], [8.853, 7.087, 15.352], [1.696, 6.51, 6.15], [0.43, 0.47, 10.751], [3.805, 8.39, 10.432], [9.541, 9.98, 10.259], [3.284, 7.019, 8.186], [5.412, 4.876, 8.057], [2.351, 9.288, 15.318], [0.634, 1.53, 9.556], [4.479, 5.971, 11.226], [1.871, 3.975, 6.741], [5.898, 2.898, 12.245], [6.883, 3.196, 5.776], [3.111, 5.166, 11.572], [4.423, 2.863, 12.94], [3.531, 8.483, 6.05], [2.392, 5.92, 12.858], [0.426, 2.668, 5.016], [9.827, 5.817, 15.217], [5.512, 3.273, 8.171], [0.095, 1.511, 8.004], [10.118, 5.862, 10.98], [9.356, 7.689, 12.657], [2.058, 5.052, 10.365], [7.564, 9.823, 15.069], [6.562, 4.777, 5.647], [5.171, 0.725, 10.891], [6.124, 0.798, 16.672], [9.424, 9.389, 8.531], [9.449, 0.382, 7.906], [4.343, 6.039, 5.971], [8.344, 2.953, 5.169], [6.134, 1.974, 10.885], [3.337, 3.606, 11.974], [5.446, 8.351, 12.261], [0.892, 5.282, 6.842], [4.426, 1.811, 5.929], [4.299, 2.592, 7.352], [5.72, 2.302, 5.081], [7.567, 1.638, 23.554], [0.62, 2.554, 19.792], [2.314, 0.494, 23.973], [0.688, 8.022, 19.805], [4.066, 1.644, 23.553], [5.805, 9.311, 20.316], [5.707, 10.452, 18.485], [2.311, 5.748, 23.981], [0.563, 2.897, 21.975], [9.314, 8.187, 23.922], [5.801, 6.748, 20.134], [3.166, 8.033, 15.911], [4.055, 2.652, 19.848], [5.818, 0.494, 23.976], [4.17, 3.963, 18.359], [1.618, 3.025, 15.202], [0.118, 6.505, 18.586], [7.676, 2.608, 19.95], [3.267, 5.222, 16.158], [0.561, 5.423, 22.166], [4.061, 6.898, 23.551], [2.318, 0.041, 18.509], [9.314, 9.555, 22.444], [4.616, 6.696, 16.132], [7.44, 8.049, 19.837], [5.819, 3.975, 20.36], [9.252, 5.05, 18.406], [7.799, 6.428, 18.644], [9.311, 5.746, 23.984], [0.563, 1.64, 23.554], [5.815, 9.559, 22.448], [6.002, 1.48, 19.758], [5.813, 5.75, 23.98], [2.326, 9.311, 20.289], [4.34, 6.598, 18.171], [9.342, 4.186, 20.27], [7.566, 0.172, 22.156], [5.813, 2.936, 23.928], [9.314, 2.932, 23.936], [2.313, 9.561, 22.445], [2.31, 8.189, 23.917], [0.563, 8.149, 21.964], [7.564, 6.895, 23.553], [0.563, 0.176, 22.158], [9.313, 4.305, 22.461], [7.573, 2.895, 21.975], [5.81, 8.19, 23.923], [3.996, 1.315, 18.205], [4.064, 8.15, 21.965], [2.303, 3.98, 20.233], [5.918, 5.211, 18.684], [2.38, 6.785, 19.906], [8.901, 1.063, 16.332], [2.198, 4.796, 14.622], [9.311, 8.768, 20.246], [7.568, 8.144, 21.966], [4.063, 5.422, 22.168], [2.318, 1.436, 20.084], [4.067, 0.176, 22.16], [5.814, 4.31, 22.458], [2.315, 2.935, 23.928], [4.078, 9.27, 18.36], [4.407, 3.85, 14.256], [0.495, 3.879, 18.147], [0.562, 6.897, 23.55], [6.024, 5.225, 16.637], [4.088, 7.871, 19.853], [9.312, 0.489, 23.974], [0.82, 9.161, 18.154], [7.566, 5.422, 22.167], [2.311, 4.308, 22.457], [4.065, 2.898, 21.971], [6.858, 4.586, 14.539], [5.865, 6.896, 14.618], [7.328, 9.234, 18.186], [9.333, 1.589, 19.814], [2.629, 0.106, 16.234], [0.892, 5.992, 15.553], [7.56, 3.782, 18.344], [0.748, 9.01, 15.061], [9.947, 5.276, 13.623], [4.05, 2.007, 15.965], [4.0, 1.398, 13.446], [7.303, 8.23, 13.57], [0.911, 1.422, 17.986], [7.656, 5.757, 12.528], [2.346, 5.276, 18.426], [1.101, 8.223, 12.734], [10.478, 2.525, 16.478], [9.407, 9.106, 16.659], [3.965, 10.111, 12.07], [9.256, 4.588, 16.175]]}, "structure_after_r2SCAN": {"cell_angstrom": [10.5, 10.5, 29.0], "elements": "O O O O O Si Si O Si Si Si Si O O O O O O Si O O O Si O Si Si O Si Si O O O O O O Si O O O O Si O O O O Si Si Si O O O Si Si Si O O O O O O O Si O O O Si O O Si Si O O Hf Hf O Hf Hf O Hf O O O O O Hf O O O O Hf O O Hf Hf Hf Hf Hf O Hf O O Hf Hf O O O O O O O O Hf O O Hf O Hf O O O O O Hf O O Hf O O O O O Hf O O O O Hf O Hf O O O Hf O La O O O O O O O O La O Lu O O Lu La Lu La Lu O", "tags": "11100010101011010011110001001100010111001110101101010011110111000111000021212112221112111112212111112221211122222222222121111112212221112112122211111111111111111111", "positions_angstrom": [[0.163, 8.467, 8.201], [1.539, 7.463, 10.12], [7.737, 9.801, 12.169], [3.056, 2.138, 5.138], [9.836, 2.84, 7.431], [6.588, 8.017, 8.388], [9.217, 6.051, 12.306], [6.633, 6.939, 7.184], [2.718, 8.206, 9.172], [5.746, 5.693, 6.696], [7.712, 0.651, 15.514], [9.728, 3.36, 5.877], [5.715, 2.935, 9.698], [7.826, 1.484, 10.618], [7.892, 8.933, 8.233], [1.788, 10.071, 11.244], [4.562, 0.267, 6.306], [6.863, 2.815, 7.371], [5.132, 7.371, 10.915], [10.034, 0.896, 11.953], [7.028, 1.944, 14.795], [6.345, 7.375, 9.845], [1.737, 2.535, 5.972], [1.404, 1.349, 7.048], [3.181, 6.99, 6.551], [0.904, 5.946, 9.888], [0.522, 5.616, 8.38], [4.098, 9.515, 7.172], [8.617, 0.268, 11.347], [3.121, 9.178, 13.679], [2.936, 9.624, 8.324], [5.341, 8.984, 8.061], [10.031, 4.957, 6.002], [9.173, 6.797, 15.574], [1.696, 6.51, 6.15], [0.507, 0.372, 10.733], [3.84, 8.31, 10.403], [9.623, 9.894, 10.205], [3.284, 7.019, 8.186], [5.412, 4.876, 8.057], [2.716, 9.088, 15.257], [0.662, 1.467, 9.552], [4.588, 5.839, 11.045], [1.871, 3.975, 6.741], [6.105, 2.791, 12.191], [6.883, 3.196, 5.776], [3.256, 5.002, 11.422], [4.613, 2.725, 12.853], [3.531, 8.483, 6.05], [2.617, 5.722, 12.741], [0.426, 2.668, 5.016], [10.054, 5.545, 15.112], [5.512, 3.273, 8.171], [0.095, 1.511, 8.004], [10.208, 5.78, 11.011], [9.569, 7.56, 12.819], [2.124, 4.941, 10.279], [7.812, 9.622, 14.935], [6.562, 4.777, 5.647], [5.293, 0.653, 10.803], [6.61, 0.501, 16.748], [9.444, 9.366, 8.482], [9.449, 0.382, 7.906], [4.343, 6.039, 5.971], [8.344, 2.953, 5.169], [6.262, 1.894, 10.791], [3.533, 3.45, 11.853], [5.463, 8.221, 12.231], [0.892, 5.282, 6.842], [4.426, 1.811, 5.929], [4.299, 2.592, 7.352], [5.72, 2.302, 5.081], [8.026, 1.146, 23.455], [1.024, 2.072, 19.686], [2.774, 0.002, 23.875], [1.148, 7.586, 19.695], [4.526, 1.152, 23.455], [6.246, 8.847, 20.233], [6.136, 10.011, 18.45], [2.771, 5.256, 23.883], [1.023, 2.406, 21.876], [9.774, 7.695, 23.824], [6.252, 6.298, 20.009], [3.472, 7.762, 15.79], [4.493, 2.201, 19.752], [6.278, 0.002, 23.878], [4.616, 3.458, 18.189], [1.898, 2.805, 14.984], [0.623, 6.019, 18.524], [8.113, 2.184, 19.838], [3.402, 5.003, 16.162], [1.021, 4.931, 22.068], [4.521, 6.406, 23.453], [2.744, -0.383, 18.373], [9.774, 9.063, 22.346], [4.861, 6.403, 16.132], [7.892, 7.592, 19.735], [6.25, 3.544, 20.236], [9.709, 4.624, 18.294], [8.251, 5.974, 18.56], [9.771, 5.254, 23.886], [1.023, 1.148, 23.456], [6.275, 9.067, 22.35], [6.453, 1.032, 19.73], [6.273, 5.258, 23.882], [2.792, 8.868, 20.177], [4.721, 6.133, 18.131], [9.783, 3.704, 20.167], [8.026, -0.32, 22.058], [6.273, 2.444, 23.83], [9.774, 2.44, 23.838], [2.773, 9.069, 22.346], [2.77, 7.697, 23.818], [1.023, 7.657, 21.866], [8.024, 6.403, 23.455], [1.023, -0.316, 22.06], [9.773, 3.813, 22.363], [8.033, 2.403, 21.877], [6.27, 7.698, 23.824], [4.459, 0.855, 18.171], [4.524, 7.658, 21.866], [2.777, 3.509, 20.155], [6.365, 4.774, 18.549], [2.826, 6.345, 19.881], [9.24, 0.887, 16.073], [2.57, 4.526, 14.483], [9.766, 8.3, 20.148], [8.028, 7.652, 21.868], [4.522, 4.93, 22.07], [2.728, 0.981, 19.963], [4.527, -0.316, 22.062], [6.274, 3.818, 22.36], [2.775, 2.443, 23.83], [4.542, 8.795, 18.226], [4.63, 3.745, 14.148], [0.948, 3.42, 18.075], [1.022, 6.405, 23.452], [6.285, 4.825, 16.478], [4.524, 7.431, 19.767], [9.772, -0.003, 23.876], [1.265, 8.71, 18.047], [8.025, 4.93, 22.069], [2.771, 3.816, 22.359], [4.525, 2.406, 21.873], [7.079, 4.47, 14.317], [6.11, 6.676, 14.619], [7.757, 8.798, 18.11], [9.738, 1.115, 19.701], [3.136, -0.141, 16.17], [1.113, 5.858, 14.889], [7.992, 3.362, 18.218], [1.092, 8.886, 15.08], [9.574, 5.002, 13.586], [4.697, 1.825, 15.999], [4.203, 1.278, 13.38], [7.342, 8.107, 13.411], [1.276, 0.95, 17.863], [7.624, 5.983, 12.309], [2.743, 4.832, 18.41], [1.342, 7.912, 12.83], [10.933, 2.171, 16.337], [9.752, 8.873, 16.578], [4.02, 10.057, 11.962], [9.798, 4.268, 16.131]]}, "run_times": ["melt and quench of 2 cells with the learned potential PET-MAD, 64 runs (164 atoms): 2,017 to 5,329 s each on 4 vCPUs (AMD EPYC, Intel Xeon).", "r²SCAN relaxation, 128 runs (164 atoms): 129 to 757 s each on 16 vCPUs (AMD EPYC, Intel Xeon).", "HSE06 single point, 4 runs (164 atoms): 446 to 732 s each on 16 vCPUs (AMD EPYC, Intel Xeon)."]}